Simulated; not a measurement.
{"formula": "Mn5CuAl6", "space_group": "Cmmm", "property": "plasma frequency and Fermi velocity", "method": {"name": "r²SCAN", "program": "The DFT code and BoltzTraP2 26.3.1", "known_error": "In our tests on 28 metals, its plasma frequencies missed the measured ones by 13% in the median and were mostly too high, most of all in the magnets Fe and FeSn, at 1.7 and 2.6 times the measured."}, "notes": ["BoltzTraP2 interpolated the bands from 1428 irreducible k-points. The sums over the Fermi surface are at 300 K, without spin–orbit coupling. The plasma frequency is Drude's, unscreened. All electrons are taken to have one mean free path λ, which isn't calculated. Correlations that make electrons heavier are left out.", "These are the figures of the magnetic order that is given, and can change much with that order.", "The remaining notes are on the crystal's structure and ground state.", "r²SCAN can give a metal moments that are too large, or that the real one lacks, and can choose the wrong order.", "r²SCAN's large moments on Mn made several metals' volumes over 5% too large in our tests."], "caution": "The crystal's structure or ground state is in some doubt; see the notes after the results.", "values": {"plasma_frequency_eV": 3.46, "rms_fermi_velocity_1e5_m_per_s": 4.21, "resistivity_times_mean_free_path_1e-16_ohm_m2": 18.8, "lowest_plasma_frequency_eV": 2.81, "highest_plasma_frequency_eV": 4.03, "resistivity_times_mean_free_path_along_best_axis_1e-16_ohm_m2": 16.0, "resistivity_times_mean_free_path_along_worst_axis_1e-16_ohm_m2": 27.2, "spin_polarisation_of_current_percent": -44}, "structure": {"cell": {"a": 3.929, "b": 11.85, "c": 7.086}, "sites": [["Mn", "2a", 0, 0, 0], ["Mn", "4i", 0, 0.3346, 0], ["Mn", "4j", 0, 0.3316, 0.5], ["Cu", "2d", 0, 0, 0.5], ["Al", "4l", 0, 0.5, 0.2537], ["Al", "8n", 0, 0.167, 0.2504]], "relaxed_in": "r²SCAN", "starting_structure": "a calculated one from the Alexandria database"}, "ground_state": {"method": "r²SCAN", "program": "dft", "energy_above_hull_meV_per_atom": 11, "magnetic_order": "ferrimagnetic"}, "notes_on_the_results": {"notes": ["The plasma frequency is 4.03 eV along c, 3.45 along a and 2.81 along b, with a root mean square of 3.46.", "The resistivity times λ is 16.0 × 10⁻¹⁶ Ω m² along c, 16.5 along a and 27.2 along b, with a harmonic mean of 18.8.", "The mean plasma frequency is 1.83 eV for the majority spin and 2.94 eV for the minority spin, which add in squares. In these sums the two spins have 0.15 and 0.21 states per eV and atom, with root-mean-square velocities of 3.48 and 4.65 × 10⁵ m/s. With one relaxation time, the current's spin polarisation is 44%, in favour of the minority spin.", "The remaining notes are on the crystal's structure and ground state.", "The crystal's relaxation moved far from the starting structure."]}, "run_times": {"this_property": ["r²SCAN single point with band energies, 9 runs (12 atoms, 540 k-points, spin-polarised): from 12 s (bands at 88 k-points) to 37 s (bands at 320 k-points) on 16 vCPUs (AMD EPYC), summing to 4.0 min.", "BoltzTraP2, band interpolation and Boltzmann transport, 4 runs (12 atoms): from 7 s (12 bands, 88 irreducible k-points) to 21 s (13 bands, 1,428 irreducible k-points) on 4 vCPUs (AMD EPYC), summing to 45 s.", "Together these used 67 vCPU-minutes."]}}